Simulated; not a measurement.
{"formula": "CuInSe2", "space_group": "I-42d", "property": "point defect", "of": {"defect": "Mg on In's site"}, "method": {"name": "r²SCAN supercell at one k-point, searched from several starting structures in PBEsol, corrected for its size, and set against HSE06's band edges, with the energies of the states that are stable or nearly so from a larger supercell of 128 atoms", "program": "VASP 6.6.1, with our DFT code for the band edges and the permittivity, and pydefect 0.10.1 for the correction", "known_error": "Twenty-four acceptors' levels were 0.26 eV from measured ones on average, and mostly too deep; formation energies were 0.5 eV off for Schottky and Frenkel pairs, nearly all in halides, and a like calculation of neutral oxygen vacancies was 0.8 eV off; those tests had no larger supercell and no host whose gap r²SCAN closes."}, "notes": ["The remaining notes are on the crystal's structure and ground state.", "r²SCAN puts Cu's and Ag's filled d levels too high, so such a compound's gap is typically 0.6 to 1.1 eV too narrow, and can close."], "caution": "Some of these results are doubtful; see the notes after them.", "structure": {"cell": {"a": 5.803, "c": 11.67}, "sites": [["Cu", "4a", 0, 0, 0], ["In", "4b", 0, 0, 0.5], ["Se", "8d", 0.2205, 0.25, 0.125]], "relaxed_in": "r²SCAN", "starting_structure": "a measured one from the Crystallography Open Database"}, "values": {"host_band_gap_eV": 0.76, "stable_charges": [0, -1], "transition_levels": [{"charges": "0/-1", "above_valence_band_eV": 0.03, "below_conduction_band_eV": 0.72, "kind": "shallow acceptor"}], "formation_energy_with_fermi_level_at_valence_band_top_eV": {"0": 0.67, "-1": 0.7}, "formation_energy_with_fermi_level_in_mid_gap_eV": 0.32, "growth_for_these_energies": {"favours_the_defect": "most", "chemical_potentials_from_elements_at_0_K_eV": {"Mg": -2.54, "In": -1.37}, "in_equilibrium_with": ["solid Cu₂InSe₃ from OQMD", "solid MgSe from the Materials Project"]}}, "ground_state": {"method": "r²SCAN", "program": "our DFT code", "energy_above_hull_meV_per_atom": 0, "magnetic_order": "none"}, "notes_on_the_results": {"notes": ["Charges from +1 to −1 were calculated, in a supercell of 48 atoms whose images lie 10.9 Å apart. There, at one mean-value k-point, away from Γ, VASP relaxed seven defect structures with PBEsol, and then, with r²SCAN, the best at each charge that the defect held. A relaxation stops, often at its first step in the second functional, once it is predicted to gain under 4 meV more in the first or 8 meV in the second, and that gain is counted. One that runs out of steps may have up to 50 meV left. The size correction (after Kumagai and Oba) uses a static permittivity of 14.3 to 14.7 by axis, from our DFT code's perturbation theory with r²SCAN. That functional gives this crystal next to no gap, so the permittivity is a rough one, from a coarse k-mesh that avoids the points of high symmetry.", "Aligned by the mean electrostatic potential, HSE06's valence-band top lies 0.56 eV below r²SCAN's, and its conduction-band bottom 0.15 eV above r²SCAN's, whose gap is 0.04 eV with the supercell's settings. Since its bands meet or nearly do, r²SCAN's edges needn't be the same states as HSE06's, so whatever rests on them is rough. Unless it is said below, a deep level stays put while those edges move, so its depth changes by that edge's shift.", "With r²SCAN, VASP also relaxed the states that are stable or nearly so in a larger supercell, of 128 atoms whose images lie 16.4 Å apart, and corrected them likewise. That changed their energies by 0.00 eV at −1. The results include those changes, while the structures and any other state's energy are the first cell's. Counting from the valence-band top, the first cell alone gave (0/−1) shallow, about 0.031 eV from the valence-band top by a hydrogen-like model.", "The level (0/−1) is shallow: no deeper state of its hole was found by a search that began in PBEsol, and a hydrogen-like model with a calculated band mass of 0.48 free-electron masses binds it by roughly 0.031 eV.", "At a charge of −1, it has 4 Se at 2.56 Å, where In had 4 Se at 2.62 Å.", "With the Fermi level less than 0.06 eV below the conduction-band bottom its energy is below zero, so it would form until it had pushed the Fermi level back.", "With so narrow a gap in r²SCAN the bands are far from parabolic, so the band mass is rough, and so is a shallow level's depth. Only the nearest neighbours are listed, so longer bonds may be left out."]}, "run_times": {"this_property": ["Our DFT code, r²SCAN single point (8 atoms, 75 k-points): 8 s on 4 vCPUs (AMD EPYC).", "Our DFT code, HSE06 single point with band energies, 2 runs (8 atoms, 75 k-points): 48 s (bands at 1 k-point) and 62 s (bands at 3 k-points) on 16 vCPUs (AMD EPYC).", "Our DFT code, HSE06 single point (8 atoms, 75 k-points): 34 s on 16 vCPUs (AMD EPYC).", "Our DFT code, r²SCAN single point with band energies (8 atoms, 5×5×5 k-mesh, bands at 4 k-points): 9 s on 4 vCPUs (AMD EPYC).", "Our DFT code, r²SCAN DFPT permittivity and Born charges with their ground state (8 atoms, 75 k-points): 13 min on 4 vCPUs (AMD EPYC).", "Our DFT code, r²SCAN DFPT Γ-point phonons with their ground state (8 atoms, 75 k-points): 11 min on 16 vCPUs (AMD EPYC).", "pydefect, finite-size charge corrections, 7 runs: 2 to 3 s each on 4 vCPUs (Intel Xeon), summing to 15 s.", "Its runs, timed or not, include those on the perfect crystal, and any on an element, but not those behind its hull of competing phases."]}}